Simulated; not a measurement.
{"series": "On β-ZrF₄(100) with one added ZrF₄ unit, a reagent hands one CH₃ to one Zr atom, and leaves with one of the surface's halogen atoms", "what_changes": "the reagent", "about": "These values are gathered from the members' own records, and the series may have further members that aren't given here. A pair of members is compared in the methods that have both. The methods disagree on it if two put it in opposite orders, each by more than any stated margin, and it's otherwise too close to tell if one is within that margin. Signs are counted likewise. A percentage is null where the mean size is within the margin. Agreement between methods doesn't show that they're right.", "quantities": [{"quantity": "the barrier from the lowest earlier minimum on the surface to the saddle, in eV", "methods_and_checks": ["A model of a step in thermal atomic layer etching. Materials and reagents are varied systematically, so this pair needn't be a known or workable etch. A star marks what is bound to the surface. Each gas is the one written molecule, though some would condense or form dimers, as those of Al and Ga do strongly. Plane-wave PAW DFT on slabs in the DFT code, with no zero-point terms. A learned potential proposed the structures, r²SCAN+rVV10 converged them, and any other method is a single point on those. This sort missed our check against the temperatures at which chlorosilanes begin to exchange Cl for F on fluoride powders, which tests only an order. Over 14 cases, the path's highest point over the free reagent in r²SCAN+rVV10 put 16 of 22 like pairs (73%) in the measured order, where the mark was 75% and chance gives 50%. No other reagent or sort of surface was tested. Si(CH₃)₄, which doesn't react, lay above SiCl₄ on 5 of the 5 fluorides that have both values, where the mark was 5 of 6. No single step's measured barrier was found. RPBE has no dispersion term, so can put a state that dispersion binds, as it does a large adsorbed molecule, far too high. The methods' agreement is therefore also counted without it. A search with twice the effort and another seed led DFT to a highest saddle or a product over 0.1 eV lower in 8 of 28 repeated cases (by up to 1.19 eV), and to another sort of outcome in 3. On bare oxides alone, it found a lower one in 4 of 7. "], "members": [{"member": "Al(CH₃)₃", "note": "No reliable value was found."}, {"member": "AlCl(CH₃)₂", "note": "No reliable value was found."}, {"member": "B(CH₃)₃", "note": "F* + B(CH₃)₃ → CH₃* + BF(CH₃)₂. B goes to a terminal F of the same Zr atom. In r²SCAN+rVV10 this path's own products lie 0.7 eV above the saddle. Its starting surface lies 0.1 eV above its lowest form. Its own record lists a doubt.", "r²SCAN+rVV10": 0.54, "HSE06-D3(BJ)": 0.59, "rev-vdW-DF2": 0.59, "RPBE": 0.76, "ωB97M-V": 0.54}, {"member": "Si(CH₃)₄", "note": "F* + Si(CH₃)₄ → CH₃* + SiF(CH₃)₃. Si goes to a terminal F of the same Zr atom. Its starting surface lies 0.1 eV above its lowest form. Its own record lists a doubt. It counts from the gas bound at another site.", "r²SCAN+rVV10": 1.63, "HSE06-D3(BJ)": 1.64, "rev-vdW-DF2": 1.54, "RPBE": 1.53, "ωB97M-V": 1.62}, {"member": "Zn(CH₃)₂", "note": "No reliable value was found."}], "agreement": {"margin": 0.03, "all methods but RPBE": {"on_each_member's_sign": {"agree": 2, "disagree": 0}, "on_each_pair's_order": {"agree": 1, "disagree": 0}}, "all methods": {"on_each_member's_sign": {"agree": 2, "disagree": 0}, "on_each_pair's_order": {"agree": 1, "disagree": 0}}, "HSE06-D3(BJ) against r²SCAN+rVV10": {"on_each_member's_sign": {"agree": 2, "disagree": 0}, "on_each_pair's_order": {"agree": 1, "disagree": 0}, "mean_difference": 0.03, "mean_absolute_difference_as_percent_of_the_mean_size": 2.8, "mean_absolute_difference_in_changes_between_members_as_percent_of_their_mean_size": 3.7}, "rev-vdW-DF2 against r²SCAN+rVV10": {"on_each_member's_sign": {"agree": 2, "disagree": 0}, "on_each_pair's_order": {"agree": 1, "disagree": 0}, "mean_difference": -0.02, "mean_absolute_difference_as_percent_of_the_mean_size": 6.5, "mean_absolute_difference_in_changes_between_members_as_percent_of_their_mean_size": 12.8}, "ωB97M-V against r²SCAN+rVV10": {"on_each_member's_sign": {"agree": 2, "disagree": 0}, "on_each_pair's_order": {"agree": 1, "disagree": 0}, "mean_difference": -0.005, "mean_absolute_difference_as_percent_of_the_mean_size": 0.5, "mean_absolute_difference_in_changes_between_members_as_percent_of_their_mean_size": 0.9}, "RPBE against r²SCAN+rVV10": {"on_each_member's_sign": {"agree": 2, "disagree": 0}, "on_each_pair's_order": {"agree": 1, "disagree": 0}, "mean_difference": 0.06, "mean_absolute_difference_as_percent_of_the_mean_size": 14.7, "mean_absolute_difference_in_changes_between_members_as_percent_of_their_mean_size": 29.4}}}, {"quantity": "the largest rise on the whole way from the reactants to the products, any desorption included, in eV", "methods_and_checks": ["A model of a step in thermal atomic layer etching. Materials and reagents are varied systematically, so this pair needn't be a known or workable etch. A star marks what is bound to the surface. Each gas is the one written molecule, though some would condense or form dimers, as those of Al and Ga do strongly. Plane-wave PAW DFT on slabs in the DFT code, with no zero-point terms. A learned potential proposed the structures, r²SCAN+rVV10 converged them, and any other method is a single point on those. This sort missed our check against the temperatures at which chlorosilanes begin to exchange Cl for F on fluoride powders, which tests only an order. Over 14 cases, the path's highest point over the free reagent in r²SCAN+rVV10 put 16 of 22 like pairs (73%) in the measured order, where the mark was 75% and chance gives 50%. No other reagent or sort of surface was tested. Si(CH₃)₄, which doesn't react, lay above SiCl₄ on 5 of the 5 fluorides that have both values, where the mark was 5 of 6. No single step's measured barrier was found. RPBE has no dispersion term, so can put a state that dispersion binds, as it does a large adsorbed molecule, far too high. The methods' agreement is therefore also counted without it. A search with twice the effort and another seed led DFT to a highest saddle or a product over 0.1 eV lower in 8 of 28 repeated cases (by up to 1.19 eV), and to another sort of outcome in 3. On bare oxides alone, it found a lower one in 4 of 7. "], "members": [{"member": "Al(CH₃)₃", "note": "F* + Al(CH₃)₃ → CH₃* + AlF(CH₃)₂. Al goes to a terminal F of the same Zr atom. The Al–F bond is already made at the path's start, and its forming may have a barrier. In r²SCAN+rVV10 this path's own products lie 1.3 eV above the saddle. Its starting surface lies 0.1 eV above its lowest form. In r²SCAN+rVV10 it is the leaving molecule's desorption (with any later settling of the surface), after the exchange, from the most strongly bound state that was found, into which no path was calculated. Along the path alone it's 2.10 eV. ", "r²SCAN+rVV10": 2.46, "HSE06-D3(BJ)": 2.37, "rev-vdW-DF2": 2.03, "RPBE": 1.01, "ωB97M-V": 2.44}, {"member": "AlCl(CH₃)₂", "note": "F* + AlCl(CH₃)₂ → CH₃* + AlFCl(CH₃). Al goes to a terminal F of the same Zr atom. The Al–F bond is already made at the path's start, and its forming may have a barrier. In r²SCAN+rVV10 this path's own products lie 1.2 eV above the saddle. No path was converged up to one of its minima, so a higher saddle may lie there. Its starting surface lies 0.1 eV above its lowest form. In r²SCAN+rVV10 it is the leaving molecule's desorption (with any later settling of the surface), after the exchange, from the most strongly bound state that was found, into which no path was calculated. Along the path alone it's 2.27 eV. Its own record lists a doubt. ", "r²SCAN+rVV10": 2.68, "HSE06-D3(BJ)": 2.5, "rev-vdW-DF2": 2.13, "RPBE": 1.0, "ωB97M-V": 2.67}, {"member": "B(CH₃)₃", "note": "F* + B(CH₃)₃ → CH₃* + BF(CH₃)₂. B goes to a terminal F of the same Zr atom. In r²SCAN+rVV10 this path's own products lie 0.7 eV above the saddle. Its starting surface lies 0.1 eV above its lowest form. Its own record lists a doubt.", "r²SCAN+rVV10": 1.19, "HSE06-D3(BJ)": 1.09, "rev-vdW-DF2": 1.08, "RPBE": 1.07, "ωB97M-V": 1.17}, {"member": "Si(CH₃)₄", "note": "F* + Si(CH₃)₄ → CH₃* + SiF(CH₃)₃. Si goes to a terminal F of the same Zr atom. Its starting surface lies 0.1 eV above its lowest form. Its own record lists a doubt. It counts from the gas bound at another site.", "r²SCAN+rVV10": 1.63, "HSE06-D3(BJ)": 1.64, "rev-vdW-DF2": 1.54, "RPBE": 2.1, "ωB97M-V": 1.62}, {"member": "Zn(CH₃)₂", "note": "F* + Zn(CH₃)₂ → CH₃* + ZnF(CH₃). Zn goes to a terminal F of the same Zr atom. The Zn–F bond is already made at the path's start, and its forming may have a barrier. In r²SCAN+rVV10 this path's own products lie 1.8 eV above the saddle. Its starting surface lies 0.1 eV above its lowest form. In r²SCAN+rVV10 it is the leaving molecule's desorption (with any later settling of the surface), after the exchange, from the most strongly bound state that was found, into which no path was calculated. Along the path alone it's 2.07 eV. Its own record lists a doubt. ", "r²SCAN+rVV10": 2.3, "HSE06-D3(BJ)": 2.17, "rev-vdW-DF2": 1.82, "RPBE": 1.33, "ωB97M-V": 2.31}], "agreement": {"margin": 0.03, "all methods but RPBE": {"on_each_member's_sign": {"agree": 5, "disagree": 0}, "on_each_pair's_order": {"agree": 10, "disagree": 0}}, "all methods": {"on_each_member's_sign": {"agree": 5, "disagree": 0}, "on_each_pair's_order": {"agree": 2, "disagree": 7, "too_close_to_tell": 1}}, "HSE06-D3(BJ) against r²SCAN+rVV10": {"on_each_member's_sign": {"agree": 5, "disagree": 0}, "on_each_pair's_order": {"agree": 10, "disagree": 0}, "mean_difference": -0.098, "mean_absolute_difference_as_percent_of_the_mean_size": 5.0, "mean_absolute_difference_in_changes_between_members_as_percent_of_their_mean_size": 11.0}, "rev-vdW-DF2 against r²SCAN+rVV10": {"on_each_member's_sign": {"agree": 5, "disagree": 0}, "on_each_pair's_order": {"agree": 10, "disagree": 0}, "mean_difference": -0.332, "mean_absolute_difference_as_percent_of_the_mean_size": 16.2, "mean_absolute_difference_in_changes_between_members_as_percent_of_their_mean_size": 33.9}, "ωB97M-V against r²SCAN+rVV10": {"on_each_member's_sign": {"agree": 5, "disagree": 0}, "on_each_pair's_order": {"agree": 10, "disagree": 0}, "mean_difference": -0.01, "mean_absolute_difference_as_percent_of_the_mean_size": 0.7, "mean_absolute_difference_in_changes_between_members_as_percent_of_their_mean_size": 1.8}, "RPBE against r²SCAN+rVV10": {"on_each_member's_sign": {"agree": 5, "disagree": 0}, "on_each_pair's_order": {"agree": 2, "disagree": 7, "too_close_to_tell": 1}, "mean_difference": -0.75, "mean_absolute_difference_as_percent_of_the_mean_size": 45.7, "mean_absolute_difference_in_changes_between_members_as_percent_of_their_mean_size": 147.8}}}, {"quantity": "the saddle's energy from the gas, in eV", "methods_and_checks": ["A model of a step in thermal atomic layer etching. Materials and reagents are varied systematically, so this pair needn't be a known or workable etch. A star marks what is bound to the surface. Each gas is the one written molecule, though some would condense or form dimers, as those of Al and Ga do strongly. Plane-wave PAW DFT on slabs in the DFT code, with no zero-point terms. A learned potential proposed the structures, r²SCAN+rVV10 converged them, and any other method is a single point on those. This sort missed our check against the temperatures at which chlorosilanes begin to exchange Cl for F on fluoride powders, which tests only an order. Over 14 cases, the path's highest point over the free reagent in r²SCAN+rVV10 put 16 of 22 like pairs (73%) in the measured order, where the mark was 75% and chance gives 50%. No other reagent or sort of surface was tested. Si(CH₃)₄, which doesn't react, lay above SiCl₄ on 5 of the 5 fluorides that have both values, where the mark was 5 of 6. No single step's measured barrier was found. RPBE has no dispersion term, so can put a state that dispersion binds, as it does a large adsorbed molecule, far too high. The methods' agreement is therefore also counted without it. A search with twice the effort and another seed led DFT to a highest saddle or a product over 0.1 eV lower in 8 of 28 repeated cases (by up to 1.19 eV), and to another sort of outcome in 3. On bare oxides alone, it found a lower one in 4 of 7. "], "members": [{"member": "Al(CH₃)₃", "note": "F* + Al(CH₃)₃ → CH₃* + AlF(CH₃)₂. Al goes to a terminal F of the same Zr atom. The Al–F bond is already made at the path's start, and its forming may have a barrier. In r²SCAN+rVV10 this path's own products lie 1.3 eV above the saddle. Its starting surface lies 0.1 eV above its lowest form.", "r²SCAN+rVV10": -1.06, "HSE06-D3(BJ)": -1.03, "rev-vdW-DF2": -0.83, "RPBE": -0.09, "ωB97M-V": -1.06}, {"member": "AlCl(CH₃)₂", "note": "No reliable value was found."}, {"member": "B(CH₃)₃", "note": "F* + B(CH₃)₃ → CH₃* + BF(CH₃)₂. B goes to a terminal F of the same Zr atom. In r²SCAN+rVV10 this path's own products lie 0.7 eV above the saddle. Its starting surface lies 0.1 eV above its lowest form. Its own record lists a doubt.", "r²SCAN+rVV10": 0.19, "HSE06-D3(BJ)": 0.28, "rev-vdW-DF2": 0.38, "RPBE": 1.07, "ωB97M-V": 0.23}, {"member": "Si(CH₃)₄", "note": "F* + Si(CH₃)₄ → CH₃* + SiF(CH₃)₃. Si goes to a terminal F of the same Zr atom. Its starting surface lies 0.1 eV above its lowest form. Its own record lists a doubt.", "r²SCAN+rVV10": 1.07, "HSE06-D3(BJ)": 1.08, "rev-vdW-DF2": 1.19, "RPBE": 2.1, "ωB97M-V": 1.09}, {"member": "Zn(CH₃)₂", "note": "F* + Zn(CH₃)₂ → CH₃* + ZnF(CH₃). Zn goes to a terminal F of the same Zr atom. The Zn–F bond is already made at the path's start, and its forming may have a barrier. In r²SCAN+rVV10 this path's own products lie 1.8 eV above the saddle. Its starting surface lies 0.1 eV above its lowest form. Its own record lists a doubt.", "r²SCAN+rVV10": -0.52, "HSE06-D3(BJ)": -0.4, "rev-vdW-DF2": -0.15, "RPBE": 0.6, "ωB97M-V": -0.48}], "agreement": {"margin": 0.03, "all methods but RPBE": {"on_each_member's_sign": {"agree": 4, "disagree": 0}, "on_each_pair's_order": {"agree": 6, "disagree": 0}}, "all methods": {"on_each_member's_sign": {"agree": 3, "disagree": 1}, "on_each_pair's_order": {"agree": 6, "disagree": 0}}, "HSE06-D3(BJ) against r²SCAN+rVV10": {"on_each_member's_sign": {"agree": 4, "disagree": 0}, "on_each_pair's_order": {"agree": 6, "disagree": 0}, "mean_difference": 0.0625, "mean_absolute_difference_as_percent_of_the_mean_size": 8.8, "mean_absolute_difference_in_changes_between_members_as_percent_of_their_mean_size": 5.5}, "rev-vdW-DF2 against r²SCAN+rVV10": {"on_each_member's_sign": {"agree": 4, "disagree": 0}, "on_each_pair's_order": {"agree": 6, "disagree": 0}, "mean_difference": 0.227, "mean_absolute_difference_as_percent_of_the_mean_size": 32.0, "mean_absolute_difference_in_changes_between_members_as_percent_of_their_mean_size": 11.1}, "ωB97M-V against r²SCAN+rVV10": {"on_each_member's_sign": {"agree": 4, "disagree": 0}, "on_each_pair's_order": {"agree": 6, "disagree": 0}, "mean_difference": 0.025, "mean_absolute_difference_as_percent_of_the_mean_size": 3.5, "mean_absolute_difference_in_changes_between_members_as_percent_of_their_mean_size": 2.0}, "RPBE against r²SCAN+rVV10": {"on_each_member's_sign": {"agree": 3, "disagree": 1}, "on_each_pair's_order": {"agree": 6, "disagree": 0}, "mean_difference": 1.0, "mean_absolute_difference_as_percent_of_the_mean_size": 140.8, "mean_absolute_difference_in_changes_between_members_as_percent_of_their_mean_size": 11.0}}}, {"quantity": "the adsorption energy, in eV", "methods_and_checks": ["A model of a step in thermal atomic layer etching. Materials and reagents are varied systematically, so this pair needn't be a known or workable etch. A star marks what is bound to the surface. Each gas is the one written molecule, though some would condense or form dimers, as those of Al and Ga do strongly. Plane-wave PAW DFT on slabs in the DFT code, with no zero-point terms. A learned potential proposed the structures, r²SCAN+rVV10 converged them, and any other method is a single point on those. This sort missed our check against the temperatures at which chlorosilanes begin to exchange Cl for F on fluoride powders, which tests only an order. Over 14 cases, the path's highest point over the free reagent in r²SCAN+rVV10 put 16 of 22 like pairs (73%) in the measured order, where the mark was 75% and chance gives 50%. No other reagent or sort of surface was tested. Si(CH₃)₄, which doesn't react, lay above SiCl₄ on 5 of the 5 fluorides that have both values, where the mark was 5 of 6. No single step's measured barrier was found. RPBE has no dispersion term, so can put a state that dispersion binds, as it does a large adsorbed molecule, far too high. The methods' agreement is therefore also counted without it. A search with twice the effort and another seed led DFT to a highest saddle or a product over 0.1 eV lower in 8 of 28 repeated cases (by up to 1.19 eV), and to another sort of outcome in 3. On bare oxides alone, it found a lower one in 4 of 7. "], "members": [{"member": "Al(CH₃)₃", "note": "F* + Al(CH₃)₃ → CH₃* + AlF(CH₃)₂. The gas is bound as an adduct, by its Al to the surface's F. Its starting surface lies 0.1 eV above its lowest form. In the adsorbed complex, from which the barrier counts, the gas is bonded to Zr25 and F143 and not to the reacting site. In r²SCAN+rVV10 0.12 eV of the barrier (28%) is its move from there to the path's start. Its bridging Al–C bond is already 17% longer than in the gas, and on the matching slab of Hf that pose makes the exchange as DFT relaxes it.", "r²SCAN+rVV10": -1.5, "HSE06-D3(BJ)": -1.41, "rev-vdW-DF2": -1.13, "RPBE": 0.07, "ωB97M-V": -1.45}, {"member": "AlCl(CH₃)₂", "note": "F* + AlCl(CH₃)₂ → CH₃* + AlFCl(CH₃). The gas is bound as an adduct, by its Al to the surface's F. Its starting surface lies 0.1 eV above its lowest form. Its own record lists a doubt.", "r²SCAN+rVV10": -1.87, "HSE06-D3(BJ)": -1.75, "rev-vdW-DF2": -1.46, "RPBE": -0.09, "ωB97M-V": -1.89}, {"member": "B(CH₃)₃", "note": "F* + B(CH₃)₃ → CH₃* + BF(CH₃)₂. Its starting surface lies 0.1 eV above its lowest form. Its own record lists a doubt.", "r²SCAN+rVV10": -0.34, "HSE06-D3(BJ)": -0.31, "rev-vdW-DF2": -0.2, "RPBE": 0.31, "ωB97M-V": -0.31}, {"member": "Si(CH₃)₄", "note": "F* + Si(CH₃)₄ → CH₃* + SiF(CH₃)₃. Its starting surface lies 0.1 eV above its lowest form. Its own record lists a doubt.", "r²SCAN+rVV10": -0.56, "HSE06-D3(BJ)": -0.55, "rev-vdW-DF2": -0.35, "RPBE": 0.58, "ωB97M-V": -0.54}, {"member": "Zn(CH₃)₂", "note": "F* + Zn(CH₃)₂ → CH₃* + ZnF(CH₃). Its starting surface lies 0.1 eV above its lowest form. Its own record lists a doubt.", "r²SCAN+rVV10": -0.8, "HSE06-D3(BJ)": -0.74, "rev-vdW-DF2": -0.51, "RPBE": 0.41, "ωB97M-V": -0.73}], "agreement": {"margin": 0.03, "all methods but RPBE": {"on_each_member's_sign": {"agree": 5, "disagree": 0}, "on_each_pair's_order": {"agree": 10, "disagree": 0}}, "all methods": {"on_each_member's_sign": {"agree": 1, "disagree": 4}, "on_each_pair's_order": {"agree": 8, "disagree": 2}}, "HSE06-D3(BJ) against r²SCAN+rVV10": {"on_each_member's_sign": {"agree": 5, "disagree": 0}, "on_each_pair's_order": {"agree": 10, "disagree": 0}, "mean_difference": 0.062, "mean_absolute_difference_as_percent_of_the_mean_size": 6.1, "mean_absolute_difference_in_changes_between_members_as_percent_of_their_mean_size": 7.0}, "rev-vdW-DF2 against r²SCAN+rVV10": {"on_each_member's_sign": {"agree": 5, "disagree": 0}, "on_each_pair's_order": {"agree": 10, "disagree": 0}, "mean_difference": 0.284, "mean_absolute_difference_as_percent_of_the_mean_size": 28.0, "mean_absolute_difference_in_changes_between_members_as_percent_of_their_mean_size": 17.5}, "ωB97M-V against r²SCAN+rVV10": {"on_each_member's_sign": {"agree": 5, "disagree": 0}, "on_each_pair's_order": {"agree": 10, "disagree": 0}, "mean_difference": 0.03, "mean_absolute_difference_as_percent_of_the_mean_size": 3.7, "mean_absolute_difference_in_changes_between_members_as_percent_of_their_mean_size": 5.2}, "RPBE against r²SCAN+rVV10": {"on_each_member's_sign": {"agree": 1, "disagree": 4}, "on_each_pair's_order": {"agree": 8, "disagree": 2}, "mean_difference": 1.27, "mean_absolute_difference_as_percent_of_the_mean_size": 125.2, "mean_absolute_difference_in_changes_between_members_as_percent_of_their_mean_size": 67.2}}}, {"quantity": "the reaction energy, in eV", "methods_and_checks": ["A model of a step in thermal atomic layer etching. Materials and reagents are varied systematically, so this pair needn't be a known or workable etch. A star marks what is bound to the surface. Each gas is the one written molecule, though some would condense or form dimers, as those of Al and Ga do strongly. Plane-wave PAW DFT on slabs in the DFT code, with no zero-point terms. A learned potential proposed the structures, r²SCAN+rVV10 converged them, and any other method is a single point on those. This sort missed our check against the temperatures at which chlorosilanes begin to exchange Cl for F on fluoride powders, which tests only an order. Over 14 cases, the path's highest point over the free reagent in r²SCAN+rVV10 put 16 of 22 like pairs (73%) in the measured order, where the mark was 75% and chance gives 50%. No other reagent or sort of surface was tested. Si(CH₃)₄, which doesn't react, lay above SiCl₄ on 5 of the 5 fluorides that have both values, where the mark was 5 of 6. No single step's measured barrier was found. RPBE has no dispersion term, so can put a state that dispersion binds, as it does a large adsorbed molecule, far too high. The methods' agreement is therefore also counted without it. A search with twice the effort and another seed led DFT to a highest saddle or a product over 0.1 eV lower in 8 of 28 repeated cases (by up to 1.19 eV), and to another sort of outcome in 3. On bare oxides alone, it found a lower one in 4 of 7. "], "members": [{"member": "Al(CH₃)₃", "note": "F* + Al(CH₃)₃ → CH₃* + AlF(CH₃)₂. The surfaces before and after are each in the lowest form that was found with the ligand on that atom, and not the path's own. Any moves count from a rebuilt surface, 0.06 eV below the prepared one in r²SCAN+rVV10, in which the Zr atom has 6 F as neighbours. r²SCAN+rVV10 chose those forms, and in rev-vdW-DF2, RPBE and HSE06-D3(BJ) the path's own starting surface is lower.", "r²SCAN+rVV10": 0.3, "rev-vdW-DF2": 0.14, "RPBE": -0.33, "HSE06-D3(BJ)": 0.11, "ωB97M-V": 0.34}, {"member": "AlCl(CH₃)₂", "note": "F* + AlCl(CH₃)₂ → CH₃* + AlFCl(CH₃). The surfaces before and after are each in the lowest form that was found with the ligand on that atom, and not the path's own. Any moves count from a rebuilt surface, 0.06 eV below the prepared one in r²SCAN+rVV10, in which the Zr atom has 6 F as neighbours. r²SCAN+rVV10 chose those forms, and in rev-vdW-DF2, RPBE and HSE06-D3(BJ) the path's own starting surface is lower. Its own record lists a doubt.", "r²SCAN+rVV10": 0.46, "rev-vdW-DF2": 0.3, "RPBE": -0.17, "HSE06-D3(BJ)": 0.27, "ωB97M-V": 0.5}, {"member": "B(CH₃)₃", "note": "F* + B(CH₃)₃ → CH₃* + BF(CH₃)₂. The surfaces before and after are each in the lowest form that was found with the ligand on that atom, and not the path's own. Any moves count from a rebuilt surface, 0.06 eV below the prepared one in r²SCAN+rVV10, in which the Zr atom has 6 F as neighbours. r²SCAN+rVV10 chose those forms, and in rev-vdW-DF2, RPBE and HSE06-D3(BJ) the path's own starting surface is lower. Its own record lists a doubt.", "r²SCAN+rVV10": 0.83, "rev-vdW-DF2": 0.66, "RPBE": 0.16, "HSE06-D3(BJ)": 0.6, "ωB97M-V": 0.85}, {"member": "Si(CH₃)₄", "note": "F* + Si(CH₃)₄ → CH₃* + SiF(CH₃)₃. The surfaces before and after are each in the lowest form that was found with the ligand on that atom, and not the path's own. Any moves count from a rebuilt surface, 0.06 eV below the prepared one in r²SCAN+rVV10, in which the Zr atom has 6 F as neighbours. r²SCAN+rVV10 chose those forms, and in rev-vdW-DF2, RPBE and HSE06-D3(BJ) the path's own starting surface is lower. Its own record lists a doubt.", "r²SCAN+rVV10": 0.77, "rev-vdW-DF2": 0.65, "RPBE": 0.15, "HSE06-D3(BJ)": 0.59, "ωB97M-V": 0.81}, {"member": "Zn(CH₃)₂", "note": "F* + Zn(CH₃)₂ → CH₃* + ZnF(CH₃). The surfaces before and after are each in the lowest form that was found with the ligand on that atom, and not the path's own. Any moves count from a rebuilt surface, 0.06 eV below the prepared one in r²SCAN+rVV10, in which the Zr atom has 6 F as neighbours. r²SCAN+rVV10 chose those forms, and in rev-vdW-DF2, RPBE and HSE06-D3(BJ) the path's own starting surface is lower. Its own record lists a doubt.", "r²SCAN+rVV10": 1.3, "rev-vdW-DF2": 1.11, "RPBE": 0.6, "HSE06-D3(BJ)": 1.07, "ωB97M-V": 1.34}], "agreement": {"margin": 0.03, "all methods but RPBE": {"on_each_member's_sign": {"agree": 5, "disagree": 0}, "on_each_pair's_order": {"agree": 9, "disagree": 0, "too_close_to_tell": 1}}, "all methods": {"on_each_member's_sign": {"agree": 3, "disagree": 2}, "on_each_pair's_order": {"agree": 9, "disagree": 0, "too_close_to_tell": 1}}, "rev-vdW-DF2 against r²SCAN+rVV10": {"on_each_member's_sign": {"agree": 5, "disagree": 0}, "on_each_pair's_order": {"agree": 9, "disagree": 0, "too_close_to_tell": 1}, "mean_difference": -0.16, "mean_absolute_difference_as_percent_of_the_mean_size": 21.9, "mean_absolute_difference_in_changes_between_members_as_percent_of_their_mean_size": 6.3}, "HSE06-D3(BJ) against r²SCAN+rVV10": {"on_each_member's_sign": {"agree": 5, "disagree": 0}, "on_each_pair's_order": {"agree": 9, "disagree": 0, "too_close_to_tell": 1}, "mean_difference": -0.204, "mean_absolute_difference_as_percent_of_the_mean_size": 27.9, "mean_absolute_difference_in_changes_between_members_as_percent_of_their_mean_size": 5.9}, "ωB97M-V against r²SCAN+rVV10": {"on_each_member's_sign": {"agree": 5, "disagree": 0}, "on_each_pair's_order": {"agree": 10, "disagree": 0}, "mean_difference": 0.036, "mean_absolute_difference_as_percent_of_the_mean_size": 4.9, "mean_absolute_difference_in_changes_between_members_as_percent_of_their_mean_size": 1.7}, "RPBE against r²SCAN+rVV10": {"on_each_member's_sign": {"agree": 3, "disagree": 2}, "on_each_pair's_order": {"agree": 9, "disagree": 0, "too_close_to_tell": 1}, "mean_difference": -0.65, "mean_absolute_difference_as_percent_of_the_mean_size": 88.8, "mean_absolute_difference_in_changes_between_members_as_percent_of_their_mean_size": 8.4}}}]}